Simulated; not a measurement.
{"formula": "Mg(NO3)2", "space_group": "P-3m1", "property": "relaxed structure and formation energy", "method": {"name": "r²SCAN+rVV10", "program": "dft", "known_error": "On layered crystals in our tests, it missed measured formation enthalpies by 0.08 eV per atom and volumes by 1.9% on average. Its competing phases and elements may have used any of our builds. Put on one zero, their energies agreed within 0.13 meV per atom in nine of ten, but about one magnetic run in fifty ended in another state."}, "notes": ["A learned potential took the relaxation's first steps, and DFT finished it. No distortion of lower symmetry was looked for, except any that an order of spins or orbitals brings, so the crystal may be unstable against one.", "The hull is built from a list of measured and predicted phases of these elements, in the same method. Most of those were relaxed by a learned potential and then loosely by DFT, which in a few left the potential's cell as it was.", "The formation energy is relative to hcp Mg, N₂ molecules and O₂ molecules.", "The gap in r²SCAN+rVV10 is typically 20 to 30% too narrow, by our tests."], "structure": {"cell": {"a": 5.018, "c": 5.03}, "sites": [["Mg", "1a", 0, 0, 0], ["N", "2d", "1/3", "2/3", 0.2331], ["O", "6i", 0.1903, 0.8097, 0.2389]], "relaxed_in": "r²SCAN+rVV10", "before_relaxation": {"source": "a calculated one from the Alexandria database", "space_group": "P-3m1", "cell": {"a": 5.094, "c": 5.475}, "sites": [["Mg", "1a", 0, 0, 0], ["N", "2d", "1/3", "2/3", 0.2177], ["O", "6i", 0.1906, 0.8094, 0.2233]]}}, "values": {"formation_energy_eV_per_atom": -0.915, "energy_above_hull_meV_per_atom": 79, "cohesive_energy_eV_per_atom": 4.08, "band_gap_eV": 2.45, "gap_is_direct": true, "least_direct_gap_eV": 2.45, "density_g_per_cm3": 2.25, "volume_Å3_per_atom": 12.19, "magnetic_order": "none", "dimensions_of_bonding": 2, "is_polar": false, "nearest_neighbours_Å": {"N–O": 1.24, "Mg–O": 2.04}, "neighbours": {"Mg": "6 O at 2.04 Å [MgO₆ octahedron]", "N": "3 O at 1.24 Å", "O": "1 N at 1.24 Å and 1 Mg at 2.04 Å"}, "lowest_mixture_of_other_formulas": [{"formula": "N2O4", "space_group": "Im-3", "share_of_atoms": 0.667, "formation_energy_eV_per_atom": -0.233, "structure_is_from": "the Materials Project"}, {"formula": "MgO", "space_group": "Fm-3m", "share_of_atoms": 0.222, "formation_energy_eV_per_atom": -3.026, "structure_is_from": "the Materials Project"}, {"formula": "O2", "space_group": "C2/m", "share_of_atoms": 0.111, "formation_energy_eV_per_atom": -0.068, "structure_is_from": "the Materials Project"}], "energy_above_that_mixture_meV_per_atom": -80}, "measured": ["Measured on Mg(NO3)2 (cubic, Pa-3): density 2.3 g/cm³ (298 K).", "Measured on Mg(NO3)2 (cubic, Pa-3): density 2.3 g/cm³ (approximate).", "Measured on Mg(NO3)2 (Pa-3): formation enthalpy -188.97 kcal/mol (298 K).", "Measured on Mg(NO3)2 (Pa-3): formation enthalpy -791 kJ/mol (298 K).", "Measured on Mg(NO3)2 (Pa-3): formation enthalpy -188.72 kcal/mol (298 K)."], "notes_on_the_results": {"notes": ["Through its 6 O, Mg shares corners with 6 N. Through its 3 O, N shares corners with 3 Mg.", "The strongest bonds, judged by their lengths, form layers, and the shortest contact between those is O–O at 3.10 Å.", "The crystal lies 79 meV per atom above another structure of this formula, one from the Materials Project in space group Pa-3. That structure has a formation energy of −0.994 eV per atom and 11.7 Å³ per atom, and is listed with 36 atoms in its primitive cell. On its own mesh of k-points, that structure's gap is 4.4 eV in r²SCAN+rVV10.", "No moments survive from a start with parallel spins.", "The band gap is direct, at Γ."]}, "run_times": {"relaxation_and_ground_state": ["The learned potential PET-MAD, first guess at the structure, which DFT may not use (9 atoms): 11 s on 4 vCPUs (Intel Xeon).", "r²SCAN+rVV10 single point (9 atoms, 5×5×5 k-mesh, spin-polarised): 6 s on 4 vCPUs (Intel Xeon).", "r²SCAN+rVV10 relaxation (9 atoms, 5×5×5 k-mesh, 7 steps): 8 s on 4 vCPUs (Intel Xeon).", "r²SCAN+rVV10 relaxation (9 atoms, 486 k-points, 2 steps): 6 s on 16 vCPUs (AMD EPYC).", "r²SCAN+rVV10 single point with band energies, 2 runs (9 atoms, 5×5×5 k-mesh): 4 s (bands at 4 k-points) and 8 s (bands at 75 k-points) on 4 vCPUs (Intel Xeon).", "Together these used 4.1 vCPU-minutes."]}}